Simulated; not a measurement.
{"material": "amorphous Si₄₈Ba₂₉Nb₂₃ oxide", "nominal_atomic_percent": {"Ba": 10.27, "Nb": 8.14, "O": 64.6, "Si": 16.99}, "how_its_cells_were_made": "The learned potential PET-MAD-S 1.6 cooled 6 melts of about 99 atoms (starting temperature 3900 to 4500 K) at 86 to 99 K/ps, with its pressure corrected to DFT's, to 45% of their starting temperature, and then to 300 K in a few ps. VASP, in r²SCAN+rVV10 without spin, then relaxed each glass's atoms and volume at 0 K. Springs kept the hot anions from pairing. So fast a quench leaves more disorder than a real glass has, and the composition may really crystallise or unmix.", "cell": "Number 3 of 6. One cell's values scatter about the glass's.", "atoms_in_the_cell": {"Ba": 11, "Nb": 8, "O": 65, "Si": 17}, "structure": {"method": "A learned potential's quench, last relaxed in r²SCAN+rVV10 by our DFT code.", "cubic_cell_side_angstrom": 11.762, "positions_angstrom": {"Ba": [[9.41, 10.79, 4.91], [4.23, 6.4, 4.46], [2.29, 8.3, 0.83], [8.55, 2.56, 2.53], [8.07, 6.8, 6.19], [1.71, 2.25, 4.84], [8.48, 9.68, 8.93], [10.68, 3.44, 10.94], [6.21, 2.93, 6.27], [4.7, 11.21, 0.47], [0.18, 6.04, 7.1]], "Nb": [[7.82, 6.77, 2.16], [11.57, 10.78, 11.07], [2.27, 2.78, 1.04], [10.49, 7.68, 1.15], [1.12, 9.88, 8.37], [0.32, 5.08, 3.06], [9.98, 3.13, 5.59], [3.92, 5.72, 8.03]], "O": [[10.06, 6.91, 11.19], [5.2, 9.23, 5.04], [8.99, 2.6, 7.2], [11.0, 3.7, 3.61], [9.35, 1.45, 9.54], [1.49, 10.12, 10.44], [2.95, 10.42, 4.75], [3.07, 10.21, 8.3], [3.93, 6.98, 9.47], [4.96, 2.28, 8.75], [3.81, 8.5, 2.97], [8.7, 4.38, 5.16], [5.79, 1.71, 3.69], [5.59, 1.89, 11.09], [4.95, 11.62, 9.55], [1.41, 3.05, 10.93], [5.33, 10.9, 7.1], [0.66, 11.28, 3.83], [11.43, 9.01, 0.28], [2.84, 6.31, 6.74], [9.09, 7.24, 8.61], [8.55, 8.27, 1.36], [7.0, 6.99, 3.75], [6.7, 11.44, 5.06], [4.56, 8.72, 11.43], [11.65, 3.54, 6.27], [8.95, 1.81, 0.26], [11.46, 6.4, 4.39], [3.11, 4.1, 8.59], [5.92, 4.44, 10.72], [3.54, 2.45, 6.57], [2.38, 1.56, 8.88], [9.07, 11.67, 7.33], [11.7, 11.42, 1.15], [10.72, 5.25, 9.23], [7.06, 1.37, 8.34], [6.78, 5.94, 0.8], [10.58, 8.52, 2.99], [6.4, 7.09, 10.23], [0.91, 8.72, 4.57], [5.44, 9.11, 8.95], [7.53, 0.09, 2.58], [8.32, 5.3, 10.35], [11.16, 10.23, 9.13], [10.23, 8.3, 5.64], [4.99, 10.98, 3.13], [9.42, 5.87, 2.16], [5.95, 3.22, 1.5], [0.32, 0.8, 10.39], [3.77, 3.74, 0.22], [7.44, 9.31, 6.46], [7.22, 0.22, 10.5], [5.49, 5.49, 7.12], [1.4, 1.45, 2.22], [9.6, 11.09, 11.07], [3.58, 2.68, 2.59], [2.4, 10.68, 1.84], [1.9, 4.86, 3.9], [0.23, 6.61, 1.67], [5.38, 4.2, 3.96], [0.9, 10.6, 6.46], [1.08, 8.15, 8.23], [2.71, 1.13, 11.62], [9.75, 1.57, 4.65], [0.97, 4.05, 1.43]], "Si": [[4.62, 10.46, 8.47], [3.48, 2.54, 8.16], [5.04, 8.0, 10.1], [6.3, 0.14, 3.54], [1.15, 11.59, 2.22], [8.69, 1.26, 8.06], [1.75, 1.57, 10.37], [5.3, 3.33, 11.74], [5.12, 3.03, 2.94], [4.15, 9.75, 3.87], [1.35, 10.24, 4.94], [9.59, 6.25, 9.75], [8.73, 0.71, 10.91], [6.2, 10.14, 5.96], [11.19, 8.0, 4.4], [6.88, 5.72, 10.95], [5.98, 1.17, 9.6]]}}, "density": {"method": "The volume that VASP's r²SCAN+rVV10 gave after the learned potential's quench.", "known_error": "It was 4% from the measured density (root mean square) in 45 oxide glasses and dense films.", "g_per_cm3": 3.85}, "thermal_conductivity": {"method": "Calculated by the harmonic theory of Allen and Feldman, in r²SCAN+rVV10 without spin, by our plane-wave PAW DFT code. That relaxed the cell's atoms again at its volume, to 0.003 eV/Å, and found its force constants by perturbation theory, at 500 eV and Γ. They were interpolated to 4×4×4 wavevectors, with the long-ranged forces of the Born charges. A mode's diffusivity sums its couplings to the others by the heat flux, and we gave that sum's delta function a Gaussian's standard deviation of 1.1 meV, which is four spacings of the lower half of the modes. The modes have Bose–Einstein statistics, and the structure is frozen at every temperature. Anharmonicity, the long free paths of sound waves, any electrons' heat and a film's interfaces are left out.", "known_error": "It usually reads low, and it failed its check on films. For about 55 bulk oxide glasses at room temperature, it gave a median 0.8 of the measured value, and 0.65 to 1.1 for eight in ten. About a quarter of those were measured as diffusivities, which we multiplied by our own heat capacities. For 19 oxide and nitride films the median was 0.8 too, but that range was 0.5 to 1.6, and it predicted the changes between one laboratory's films no better than assuming none. In–Zn and In–Ga–Zn oxides read 0.45 to 0.75, and no oxide of Hf or Zr could be checked. Other temperatures are nearly unchecked, and the cold values can be much lower still, as Si₃N₄'s was at 100 K.", "cautions": ["Some of these results are doubtful; see the notes after them."], "at_300_k_w_per_m_k": 0.553, "along_x_y_and_z_at_300_k_w_per_m_k": [0.523, 0.579, 0.557], "by_temperature_w_per_m_k": {"100 K": 0.329, "150 K": 0.416, "200 K": 0.476, "250 K": 0.52, "300 K": 0.553, "400 K": 0.599, "500 K": 0.628, "600 K": 0.647}, "notes_on_the_results": {"cautions": ["In this cell, some interpolated modes away from Γ are imaginary, and are left out."]}}, "dielectric_response": {"method": "Perturbation theory in r²SCAN+rVV10 by our DFT code, on a shifted 2×2×2 mesh, with the ions' part from the harmonic modes at Γ. One soft mode can dominate that part in a cell.", "known_error": "These weren't themselves checked against measurements. In 356 oxide cells both constants were a median 2% above those of a method in VASP, whose static constant erred by about 25% against measured oxides. That one was 1.6 to 1.8 times too high for five of nine films with much La or Zr, and only 0.4 to 0.6 of the four highest measured constants, those of Nb₂O₅, SrTa₂O₆, LaLuO₃ and a bismuth borate.", "electronic_dielectric_constant": 2.93, "static_dielectric_constant": 13.6, "mean_born_charges_e": {"Ba": 2.7, "Nb": 4.8, "O": -1.93, "Si": 3.36}}, "run_times": ["r²SCAN+rVV10 relaxation, perturbation theory with a field and Allen–Feldman sums in our DFT code (101 atoms): 602 s on 16 vCPUs (AMD EPYC)."]}